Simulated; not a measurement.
{"formula": "Rb2NpPuS4", "space_group": "P2/m", "property": "Bader charges", "method": {"name": "r²SCAN+rVV10, with Bader's analysis of the density", "program": "our DFT code", "known_error": "In our tests on over 100 crystals, our DFT code's and VASP's mean charges of an element differed by 0.01 e in the median, and by about 0.3 e at most, in perchlorates, where our DFT code's match a calculation with all the electrons."}, "notes": ["A Bader charge is not an oxidation state: in a salt it's usually smaller, and in an alloy it also counts how the atoms share the space.", "Our own script averages the atoms' charges, and gives any maximum of the density on a bond between two like atoms of a non-metal or metalloid to those atoms.", "The values leave out spin–orbit coupling.", "The remaining notes are on the crystal's structure and ground state.", "A partly filled 5f shell has several states in r²SCAN, and a calculation can end in one that is up to 0.1 eV per atom above the lowest, with another gap and another ranking of the magnetic orders.", "The ground state's moments on neptunium and plutonium are the spins alone, without the orbital moments that spin–orbit coupling brings. The real moments on neptunium and plutonium, and their order, may be quite different, or they may vanish.", "r²SCAN puts the filled 5f levels of neptunium and plutonium too high and the empty ones too low, so the real gap may be much wider than r²SCAN's.", "The ground state's two gaps alone don't show whether spin–orbit coupling has inverted the bands.", "With spin–orbit coupling a gap in r²SCAN+rVV10 is usually too narrow, unless the bands are inverted, so it needn't be nearer the real one than the gap without.", "r²SCAN+rVV10 can choose the wrong magnetic order, or give one to a crystal that really has none."], "caution": "The crystal's structure or ground state is in some doubt; see the notes after the results.", "structure": {"cell": {"a": 7.187, "b": 4.18, "c": 7.959, "beta": 107.64}, "sites": [["Rb", "1a", 0, 0, 0], ["Rb", "1e", 0.5, 0.5, 0], ["Np", "1f", 0, 0.5, 0.5], ["Pu", "1g", 0.5, 0, 0.5], ["S", "2m", 0.2326, 0, 0.6965], ["S", "2n", 0.2683, 0.5, 0.3042]], "relaxed_in": "r²SCAN+rVV10", "starting_structure": "a calculated one from the Alexandria database"}, "values": {"mean_charges_e": {"Rb": 0.8, "Np": 1.89, "Pu": 1.81, "S": -1.32}, "mean_basin_volumes_Å3": {"Rb": 27.8, "Np": 21.3, "Pu": 21.0, "S": 32.5}}, "ground_state": {"method": "r²SCAN+rVV10", "program": "our DFT code", "energy_above_hull_meV_per_atom": 0, "magnetic_order": "ferromagnetic", "kind_of_order_is_decided_in_this_method": false}, "notes_on_the_results": {"notes": ["The remaining notes are on the crystal's structure and ground state.", "The magnetic order is undecided, since the lowest states are too close to rank with confidence."]}, "run_times": {"this_property": ["Our DFT code, r²SCAN+rVV10 single point with Bader charges (8 atoms, 200 k-points, spin-polarised): 4.6 min on 16 vCPUs (Intel Xeon)."]}}